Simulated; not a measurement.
{"formula": "In2S3", "space_group": "R-3c", "property": "barrier to an atom's migration", "of": {"atom": "S", "mechanism": "interstitial", "path": "the easiest"}, "method": {"name": "r²SCAN in a supercell, on paths from nudged elastic bands in the learned potential PET-MAD", "program": "The DFT code, with UPET 0.3.1 and ASE 3.30 for the paths", "known_error": "For insulators' own interstitials we have compared only four barriers with measurements, and plain r²SCAN was 0.2 to 0.4 eV too low for F in three fluorites, and 0.06 for Ag in AgBr."}, "notes": ["The barrier is the least energy, above the lowest form of one isolated interstitial, at which the hops that were found join into an endless path. The energy to make the interstitial, its binding to other defects, and zero-point motion are left out.", "The supercell has 80 atoms and repeats every 13.2 Å, with the crystal's lattice held. The supercell is neutral, but its interstitial may pass charge to the crystal's bands, and a real one may be charged.", "The potential's own figures, the hops' lengths and the size corrections come from structures that the learned potential PET-MAD relaxed and DFT didn't. The potential was trained on r²SCAN.", "Each energy has its own size correction, for the strain between the defect and its periodic copies, which the potential finds in a cell of 320 atoms.", "For such a defect a potential can be much farther from DFT than for a simple ion in a salt.", "The search follows a limited number of forms and hops, and can miss a lower path.", "Fixed settings of the search for hops, unless a run says otherwise: BFGS relaxes the defect's forms to 0.015 eV/Å or for 150 steps, whichever comes first. Each hop is first relaxed halfway along, in up to 5 of the roomiest ways past the atoms in between. Only hops that may bear on a barrier, and a few more, get a band, by one of those ways. Another way gets one only if its middle lies below that band's top, so a lower way can be missed. A band starts with 5 to 9 images between its ends, and has springs of 1 eV/Å² and the improved tangent. FIRE moves it to 0.3 eV/Å or for 25 steps, and then, with its top image climbing and looser limits for the others, to 0.04 eV/Å or for 80 steps. A band that passes a resting place is split there. A top image that hasn't settled is then moved on its own, by BFGS. A hop is given up if its ends relax to other places, if over 0.12 eV/Å is left on its top image, or if an atom jumps over 2.2 Å between images. In a larger cell BFGS relaxes each form and saddle to 0.01 eV/Å or for 110 steps, with a saddle kept from moving along its unstable mode, or along its band if none is found. It counts as lost there if its fastest atom's distance to one of its 4 nearest neighbours changes by over 0.3 Å. Any band still running 120 minutes into the search is stopped, and so is any relaxation at 180 minutes.", "Fixed settings of the denser bands in PET-MAD: up to 12 hops that still have no saddle, and may decide the easiest path or the barrier that was asked for, get such bands from two starts, and keep the lower. Those have 7 to 35 images between their ends, whatever number the run has set, and springs of 5 eV/Å². FIRE moves them whole for up to 250 steps, and only then do their top images climb, by BFGS. They are given up 220 minutes into the search, and in this potential the search's other two limits on time are 180 minutes longer than usual.", "Fixed settings of DFT's correction of a hop: it takes up to 10 quasi-Newton steps, which start from the potential's force constants and move no atom over 0.2 Å. They end once the next is predicted to change the energy by under 0.02 eV, or 0.06 after the last that is allowed, and that change is added. A saddle whose first forces reach 0.15 eV/Å (rms) is also tested by a step off it, if any step is left.", "The remaining notes are on the crystal's structure and ground state.", "The measured crystal that matches it was made under high pressure, and may be only metastable at normal pressure.", "A real form can lie above another if it is made at high pressure or temperature. DFT can also misrank two forms, as r²SCAN puts rutile above anatase, and hcp Co above bcc."], "values": {"barrier_eV": 0.39, "path_crosses_the_crystal": "in the ab plane", "hops_calculated_in_DFT": [{"between": "form C and form C", "length_Å": 1.65, "direction": "in the ab plane", "saddle_above_the_lowest_form_eV": 0.39}], "energy_above_the_lowest_form_eV": {"form A": 0.0, "form C": 0.14, "form B": 0.17}, "neighbours_of_the_moving_atom": {"at_the_limiting_saddle": "1 In at 2.36 Å and 2 S at 2.28 to 2.35 Å", "nearest_other_atom_there": "S at 3.06 Å", "nearest_In_there_had_they_not_moved": "1.76 Å"}, "size_correction_in_the_barrier_eV": -0.03, "by_the_learned_potential_alone": {"barrier_eV": 0.34, "energies_along_the_limiting_hop_without_size_correction_eV": [0.16, 0.22, 0.37, 0.25, 0.2, 0.19, 0.17], "limiting_hop_bows_by_Å": 0.5}}, "structure": {"cell": {"a": 6.6, "c": 17.729}, "sites": [["In", "12c", 0, 0, 0.1456], ["S", "18e", 0.2996, 0, 0.25]], "relaxed_in": "r²SCAN", "starting_structure": "a measured one from the Crystallography Open Database"}, "ground_state": {"method": "r²SCAN", "program": "dft", "energy_above_hull_meV_per_atom": 21, "magnetic_order": "none"}, "notes_on_the_results": {"notes": ["As the potential relaxes it, without DFT, the interstitial can rest in several forms. Form A is a pair of S atoms 2.03 Å apart, in place of one on a site of S. Form B, which is 0.01 eV higher, is a pair of S atoms 2.02 Å apart, in place of one on a site of S. Form C, which is 0.13 eV higher, is at (0.23, 0.50, 0.22), with 1 In at 2.40 Å and 1 S at 2.01 Å.", "For the lowest interstitial and the other forms, DFT's energy is that of a structure which the potential relaxed and DFT didn't, since DFT's forces on it were already small. The path also needs 1 other kind of hop, with a lower saddle, which this calculation left to the potential.", "The interstitial and the saddle were both started with a spin, and ended with none.", "On the potential's interstitial and saddle, r²SCAN found forces of 0.06 eV/Å (rms). Relaxing the saddle in r²SCAN moved atoms by up to 0.04 Å. That took 1 step for the saddle.", "Of 15 candidate hops, the potential has a finished band for 7. The search dropped 4 of the 15 beforehand, for lying over about 5 eV halfway or for sliding to another resting place. With no correction for the cell's size, it has the limiting hop's top at 0.37 eV. The lowest hops that this calculation left to the potential are one from form A to form C, of 1.04 Å, with its top at 0.19 eV; one from form A to form B, in which the interstitial only turns in place, 2 atoms moving by 0.81 and 0.80 Å, at 0.27 eV; one from form A to form B, in which 3 atoms move, but not in step, by 1.90, 1.08 and 1.04 Å, at 0.53 eV. Those with no finished band include one from form A to form A, in which 3 atoms move, by 2.33, 1.04 and 1.04 Å, whose roughly relaxed middle lies at 0.45 eV.", "Joining hops into one network in all three directions takes 0.57 eV, by a calculation that rests partly on structures which only the potential relaxed.", "In the supercell the potential has 0.37 eV for the saddle that limits its own easiest path, and on the same structures, with no atom moved, a second potential, PET-OMat, has 0.37 eV.", "The remaining notes are on the crystal's structure and ground state.", "The crystal lies 21 meV per atom above another structure of this formula, a measured one (COD 4000813) in space group I4_1/amd.", "At its size, the gap in r²SCAN is typically 20 to 40% too narrow, by our tests, and can be under half the real one."]}, "run_times": {"this_property": ["The learned potential PET-MAD, relaxations and nudged elastic bands for an interstitial's hops, then single points of the smaller cell in PET-OMat (81 atoms, at least 7 paths, minima and saddles relaxed again with 321 atoms): 23 min on 16 vCPUs (Intel Xeon).", "The learned potential PET-MAD, finite-difference Hessian to precondition DFT's steps, 4 runs (81 atoms): 54 to 56 s each on 4 vCPUs (Intel Xeon), summing to 3.7 min.", "r²SCAN single point, 5 runs (81 atoms, 1 k-point, spin-polarised): 23 to 31 s each on 16 vCPUs (AMD EPYC), summing to 2.2 min.", "Together these used 6.9 vCPU-hours."]}}